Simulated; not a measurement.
{"formula": "HgNp2Br6", "space_group": "P-31m", "property": "altermagnetism and spin splitting", "method": {"name": "r²SCAN+rVV10", "program": "dft", "known_error": "Its classing of a given order agreed with a second analysis for all 137 antiferromagnets in our tests, so it is as sure as the calculated order and structure."}, "notes": ["The values leave out spin–orbit coupling.", "The remaining notes are on the crystal's structure and ground state.", "A partly filled 5f shell has several states in r²SCAN, and a calculation can end in one that is up to 0.1 eV per atom above the lowest, with another gap and another ranking of the magnetic orders.", "The moments on neptunium are the spins alone, without the orbital moment, which opposes the spin and is usually as large or larger. The real moments on neptunium, and their order, may be quite different, or they may vanish.", "r²SCAN puts the filled 5f levels of neptunium too high and the empty ones too low, so the real gap may be much wider than r²SCAN's, as it was by 1.5 to 2 eV in our tests of three dioxides.", "With spin–orbit coupling a gap in r²SCAN+rVV10 is usually too narrow, so it needn't be nearer the real one than the gap without.", "r²SCAN+rVV10 can choose the wrong magnetic order, or give one to a crystal that really has none."], "caution": "The crystal's structure or ground state is in some doubt; see the notes after the results.", "values": {"is_altermagnet": false, "largest_spin_moment_within_a_sphere_μB": 3.74}, "structure": {"cell": {"a": 7.674, "c": 7.034}, "sites": [["Hg", "1a", 0, 0, 0], ["Np", "2d", "1/3", "2/3", 0.5], ["Br", "6k", 0.3943, 0, 0.2602]], "relaxed_in": "r²SCAN+rVV10", "starting_structure": "a calculated one from the Alexandria database"}, "ground_state": {"method": "r²SCAN+rVV10", "program": "dft", "energy_above_hull_meV_per_atom": 172, "magnetic_order": "antiferromagnetic"}, "notes_on_the_results": {"notes": ["In the calculated order, spins are opposed in all of the Np–Np pairs at 4.43 Å. The real crystal's pattern can be another.", "It isn't an altermagnet, since an inversion takes one spin's atoms to the other's, which makes the two spins' bands the same at every k-point. None of the orders that were searched is one.", "The remaining notes are on the crystal's structure and ground state.", "The crystal's relaxation moved far from the starting structure.", "The crystal's strongest bonds, judged by their lengths, formed layers before its relaxation, and now form a three-dimensional network."]}}